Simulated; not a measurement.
{"reaction": "SiMe3Br → SiMe2Br + Me", "what": "Loss of Me from bromotrimethylsilane as a radical, in the gas", "ligands": {"Me": "methyl"}, "about": "Each species is calculated as one uncharged molecule in vacuum, in its lowest form found, whatever its form in a real solid, liquid or vapour. Molecules are chosen to fill series, and some have never been made.", "series": ["Loss of Me from MMe3Br as a radical, in the gas", "Loss of X from SiBrX3 as a radical, in the gas", "Loss of Me from SiMe3Z as a radical, in the gas"], "method": {"program": "The DFT code, in Gaussian basis sets, with all electrons and scalar relativity (X2C).", "structures": "Shapes, conformers and spins were searched with the learned potential OrbMol-v2. The lowest few of each spin were then relaxed in PBE0-D3(BJ), which also gave the harmonic vibrations. That used x2c-TZVPPall on C and H, and the energies' basis on other atoms.", "energies": "Single points on those structures, each with a search for lower electronic states, in x2c-TZVPPall (quadruple zeta from K on) with added diffuse functions, and with no counterpoise correction. Open shells are unrestricted, and so is a singlet where that lowers it. Each species has the spin that is lowest in ωB97M-V, which is the main method. ωB97M(2) is a double hybrid.", "CCSD(T)": "On restricted Hartree–Fock orbitals, in x2c-TZVPPall, plus MP2's change on going to x2c-QZVPPall with added diffuse functions. Hf to Hg instead have cc-pwCVTZ-PP and cc-pwCVQZ-PP, with core potentials. The valence is correlated, with any shells just under it, and the rest is frozen. It isn't extrapolated to a complete basis.", "thermal_terms": "An ideal gas at 1 bar, of rigid rotors with PBE0-D3(BJ)'s unscaled harmonic vibrations. The entropy of modes under about 100 cm⁻¹ is damped by Grimme's formula. Only one conformer counts, so entropies and free energies of floppy molecules are rough. All the methods share these terms, and the spin–orbit shift.", "charges_and_bond_orders": "Intrinsic charges and spin populations come from the DFT code's own form of intrinsic atomic orbitals, and bond orders are Wiberg–Mayer indices in similar orbitals.", "spin_orbit_coupling": "Only degenerate radicals' first-order lowering is counted, from their PBE0 orbitals, or for a free atom from the DFT code's built-in PBE atom."}, "check_against_measurements": "On 36 measured main-group bond enthalpies (nearly all to H, halogens or alkyls, and none of them to Ga or In), ωB97M-V is off by a mean of 10 kJ/mol (3.1%), and passes the marks that were set beforehand. Its changes between like molecules are 18% off, and 40 of the 40 clear ones have the right sign. The other methods' mean errors are PBE0-D3(BJ) 4.7% on 39, r²SCAN-D4 5.4% on 39, ωB97M(2) 3.3%, CCSD(T) 3.3% on 38. Cases that the two ωB97M functionals were probably fitted to don't count for those.", "check_of_the_search": "Of 139 random reactions that were searched again, with 2.5 times the effort and other random starts, 0 of 263 species and 2 of 32 saddles came out over 4 kJ/mol lower. The largest fall in a barrier was 41 kJ/mol (13%). The reaction enthalpies moved by a mean of 0.1 kJ/mol (0.04%). That leaves out 1 whose repeat hadn't ended.", "products_less_reactants": {"enthalpy_at_298_K_kJ_per_mol": {"ωB97M-V": 394.1, "PBE0-D3(BJ)": 371.6, "r²SCAN-D4": 354.9, "ωB97M(2)": 392.8, "CCSD(T)": 384.3}, "agreement": "The 5 values agree on its sign. They span 39 kJ/mol, or 10% of ωB97M-V's.", "its_parts_kJ_per_mol": {"ωB97M-V electronic energy": 409.3, "spin–orbit shift": 0.0, "PBE0-D3(BJ) zero-point energy": -20.5, "heating to 298 K": 5.3}, "PBE0-D3(BJ)_entropy_at_298_K_J_per_mol_K": 173, "ωB97M-V_Gibbs_energy_at_1_bar_kJ_per_mol": {"298 K": 342, "500 K": 307, "700 K": 272}, "D3(BJ)_dispersion's_part_of_PBE0's_value_kJ_per_mol": 8.0}, "the_broken_bond_in_PBE0-D3(BJ)": {"ligand": "Me", "distances_Å": {"Si–C": 1.862}, "bond_order": 0.9, "relaxed_force_constant_N_per_m": 294, "ligand's_intrinsic_charge_e": -0.27, "ligand's_Bader_charge_e": -0.69, "electronic_energy_to_part_the_unrelaxed_fragments_kJ_per_mol": 421, "their_relaxation_afterwards_kJ_per_mol": {"the rest": -1, "the ligand": -35}}, "ceilings_on_the_rate": {"method": "A rough ceiling, as no path was searched: the equilibrium constant, times the rate at which the two products would rejoin if every collision of hard spheres 5 Å across did so, and at most kT/h. A barrier to rejoining, a change of spin or the need to line up makes the real rate lower, perhaps by powers of ten. It's the forward rate alone, in the high-pressure limit, so a small molecule at a reactor's pressure can be far slower, and a surface far faster. The rates aren't checked against measurements, and an error of 10 kJ/mol changes one 8-fold at 300 °C. The methods share their entropies, whose error can be tenfold too, and isn't in the spread.", "200 °C": {"log10_of_the_rate_per_s": {"ωB97M-V": -24.4, "PBE0-D3(BJ)": -21.9, "r²SCAN-D4": -20.1, "ωB97M(2)": -24.3, "CCSD(T)": -23.3}, "spread_across_methods_in_powers_of_ten": 4.3, "in_ωB97M-V": {"set_by": "the products' parting", "ΔH_kJ_per_mol": 394, "log10_of_the_prefactor_of_exp(−ΔH/RT)_per_s": 19.1}}, "300 °C": {"log10_of_the_rate_per_s": {"ωB97M-V": -16.8, "PBE0-D3(BJ)": -14.8, "r²SCAN-D4": -13.3, "ωB97M(2)": -16.7, "CCSD(T)": -15.9}, "spread_across_methods_in_powers_of_ten": 3.6, "in_ωB97M-V": {"set_by": "the products' parting", "ΔH_kJ_per_mol": 394, "log10_of_the_prefactor_of_exp(−ΔH/RT)_per_s": 19.1}}, "400 °C": {"log10_of_the_rate_per_s": {"ωB97M-V": -11.5, "PBE0-D3(BJ)": -9.8, "r²SCAN-D4": -8.5, "ωB97M(2)": -11.4, "CCSD(T)": -10.8}, "spread_across_methods_in_powers_of_ten": 3.0, "in_ωB97M-V": {"set_by": "the products' parting", "ΔH_kJ_per_mol": 393, "log10_of_the_prefactor_of_exp(−ΔH/RT)_per_s": 19.0}}}, "species": [{"species": "SiMe3Br", "name": "bromotrimethylsilane", "formula": "C3H9BrSi", "spin": "singlet", "starts_relaxed": {"by the learned potential": 16, "by DFT, until clearly higher": 1}, "in_PBE0-D3(BJ)": {"bonds_to_the_centre": [{"ligand": "Me", "count": 3, "distances_Å": {"Si–C": 1.862}, "bond_order": 0.9, "relaxed_force_constant_N_per_m": 294, "ligand's_intrinsic_charge_e": -0.27}, {"ligand": "Br", "count": 1, "distances_Å": {"Si–Br": 2.248}, "bond_order": 0.88, "relaxed_force_constant_N_per_m": 203, "ligand's_intrinsic_charge_e": -0.33}], "angles_degrees": {"Br–Si–C": [107], "C–Si–C": [112]}, "centre's_charge_e": {"intrinsic": 1.15, "Bader": 2.81}, "dipole_moment_D": 2.41, "highest_filled_level_eV": -7.91, "orbital_gap_eV": 7.57, "zero_point_energy_kJ_per_mol": 294.1, "entropy_at_298_K_J_per_mol_K": 373, "strongest_harmonic_infrared_bands_[cm⁻¹,km/mol]": [[383, 46], [634, 24], [769, 31], [865, 320], [1275, 94]], "atoms_Å": "Si 0.000 0.000 0.000; C 0.072 0.176 1.852; H -0.547 -0.579 2.340; H 1.095 0.064 2.215; H -0.292 1.163 2.152; C 1.113 1.228 -0.850; H 0.783 2.248 -0.636; H 1.098 1.083 -1.931; H 2.143 1.123 -0.506; C -1.748 0.108 -0.632; H -2.380 -0.648 -0.161; H -2.170 1.092 -0.411; H -1.783 -0.045 -1.712; Br 0.764 -2.053 -0.504"}}, {"species": "SiMe2Br", "name": "bromodimethylsilicon", "formula": "C2H6BrSi", "spin": "doublet", "⟨S²⟩_in_ωB97M-V": 0.751, "starts_relaxed": {"by the learned potential": 16, "by DFT, until clearly higher": 1}, "in_PBE0-D3(BJ)": {"bonds_to_the_centre": [{"ligand": "Me", "count": 2, "distances_Å": {"Si–C": 1.87}, "bond_order": 0.93, "relaxed_force_constant_N_per_m": 275, "ligand's_intrinsic_charge_e": -0.25}, {"ligand": "Br", "count": 1, "distances_Å": {"Si–Br": 2.24}, "bond_order": 0.97, "relaxed_force_constant_N_per_m": 206, "ligand's_intrinsic_charge_e": -0.28}], "angles_degrees": {"Br–Si–C": [108], "C–Si–C": [112]}, "centre's_charge_e": {"intrinsic": 0.79, "Bader": 2.04}, "centre's_intrinsic_spin_population": 0.82, "dipole_moment_D": 2.22, "highest_filled_level_eV": -5.81, "orbital_gap_eV": 3.6, "zero_point_energy_kJ_per_mol": 195.4, "entropy_at_298_K_J_per_mol_K": 352, "strongest_harmonic_infrared_bands_[cm⁻¹,km/mol]": [[391, 44], [656, 28], [778, 44], [804, 42], [860, 62]], "atoms_Å": "Si 0.000 0.000 0.000; C -0.539 -0.116 1.787; H -1.379 -0.801 1.900; H 0.289 -0.475 2.403; H -0.842 0.870 2.151; C 1.414 1.203 -0.229; H 1.120 2.195 0.124; H 1.697 1.280 -1.279; H 2.284 0.873 0.343; Br -1.739 0.720 -1.214"}}, {"species": "Me", "name": "methyl radical", "formula": "CH3", "smiles": "[CH3]", "spin": "doublet", "⟨S²⟩_in_ωB97M-V": 0.753}], "run_times": ["search over shapes, conformers and spins, with the learned potential OrbMol-v2, 3 runs (4 to 14 atoms): 14 to 33 s each on 4 vCPUs (AMD EPYC).", "PBE0-D3(BJ) relaxations and vibrations, in the DFT code, 3 runs (4 to 14 atoms): 14 to 133 s each on 4 vCPUs (AMD EPYC, Intel Xeon).", "single points in four functionals, with PBE0's charges and bond orders, in the DFT code, 3 runs (4 to 14 atoms): 15 to 109 s each on 4 vCPUs (AMD EPYC).", "CCSD(T) in a triple-zeta basis, and MP2 in a quadruple-zeta one, in the DFT code (14 atoms): 86 s on 16 vCPUs (AMD EPYC).", "CCSD(T) in a triple-zeta basis, and MP2 in a quadruple-zeta one, in the DFT code (10 atoms): 198 s on 8 vCPUs (AMD EPYC).", "CCSD(T) in a triple-zeta basis, and MP2 in a quadruple-zeta one, in the DFT code (4 atoms): 4 s on 4 vCPUs (AMD EPYC).", "PBE0-D3(BJ) single points of the two unrelaxed fragments, in the DFT code (10 atoms): 8 s on 4 vCPUs (AMD EPYC)."]}